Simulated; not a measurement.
{"formula": "KNa2AcBr6", "space_group": "R3", "property": "refractive index and optical absorption", "method": {"name": "r²SCAN+rVV10 by independent particles, moved to HSE06's gap, without excitons, local fields, phonons or spin–orbit coupling", "program": "dft", "known_error": "In our tests on 54 crystals with direct gaps over 1.2 eV, it missed the refractive index measured below the gap by 3% on average, while Abbe numbers were about a quarter too high, and absorption near the edge was often only half the measured."}, "notes": ["The onsets rest on HSE06's gap, which is too narrow in such halides, and leave out excitons, which lower a real edge and so take back part of that error. In our tests on five, that gap lay from 1.5 eV under the measured edge of absorption to 0.3 above it.", "The remaining notes are on the crystal's structure and ground state.", "The gap of a halide in r²SCAN+rVV10 is typically 25 to 35% too narrow, by our tests.", "With spin–orbit coupling a gap in r²SCAN+rVV10 is usually too narrow, so it needn't be nearer the real one than the gap without."], "caution": "Some of these results are doubtful; see the notes after them.", "structure": {"cell": {"a": 7.643, "c": 20.312}, "sites": [["K", "3a", 0, 0, 0], ["Na", "3a", 0, 0, 0.2043], ["Na", "3a", 0, 0, 0.7113], ["Ac", "3a", 0, 0, 0.5128], ["Br", "9b", 0.0321, 0.3465, 0.7819], ["Br", "9b", 0.0675, 0.7193, 0.2805]], "relaxed_in": "r²SCAN+rVV10", "starting_structure": "a calculated one from the Alexandria database"}, "values": {"refractive_index_at_long_wavelengths": 1.71, "electronic_permittivity": 2.94, "refractive_index_at_589_nm": 1.75, "refractive_index_at_589_nm_by_polarisation": {"across c": 1.75, "along c": 1.74}, "birefringence_at_long_wavelengths": 0.008, "birefringence_at_589_nm": 0.008, "abbe_number": 34, "onset_of_direct_absorption_at_1_per_μm_eV": 5.74, "onset_above_band_gap_eV": 0.03, "onset_of_direct_absorption_at_10_per_μm_eV": 6.21, "direct_absorption_at_589_nm_per_μm": 0, "efficiency_of_an_ideal_solar_cell_0.5_μm_thick_by_direct_absorption_percent": 0.0}, "ground_state": {"method": "r²SCAN+rVV10", "program": "dft", "energy_above_hull_meV_per_atom": 70, "magnetic_order": "none"}, "notes_on_the_results": {"notes": ["Every transition is moved up by 0.60 eV, which makes the least direct gap 5.71 eV, as in HSE06. That is also its band gap, to within 0.02 eV.", "The transition across r²SCAN+rVV10's least direct gap, at Γ, is allowed: its Kane energy 2|p|²/m is 6.95 eV, as a mean over polarisations (6.5 across c and 7.8 along c). That is summed over the 3 transitions within about 0.03 eV of the lowest.", "The polarisations' onsets lie close together: their spread, from where one reaches 1 per μm to where all do, is 0.02 eV.", "Up to 13 eV, the mean ε₂, smoothed by 0.1 eV, has peaks of 3.6 at 6.8 eV, 5.0 at 8.1 eV and 2.8 at 11.1 eV.", "Spin–orbit coupling, which is left out, narrows the least direct gap by 0.17 eV, and may move the onsets by as much."]}, "run_times": {"this_property": ["HSE06 single point with band energies (10 atoms, 16 k-points, bands at 3 k-points): 34 s on 16 vCPUs (Intel Xeon).", "r²SCAN+rVV10 single point with independent-particle optics, 2 runs (10 atoms, 4×4×4 k-mesh): 1.8 min (1 k-point for the optics, 44 empty bands) and 25 min (71 empty bands, k·p interpolation between the k-points) on 4 vCPUs (Intel Xeon).", "Together these used 2.0 vCPU-hours."]}}